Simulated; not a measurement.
{"formula": "EuOI", "space_group": "P4/nmm", "property": "dilute substitutional solute", "of": {"solute": "Cu"}, "method": {"name": "r²SCAN+rVV10 supercell, relaxed in a fixed cell and corrected for its strain", "program": "dft", "known_error": "In pure non-magnetic metals, plain r²SCAN missed 22 measured heats of solution by 0.13 eV on average and up to 0.5, 32 changes of volume by 0.6 Å³ and up to 3.8, with transition metals' the worst, and 18 bindings with a vacancy by 0.07 eV and up to 0.2, and all three heats at saturation were 0.3 to 0.7 eV too high; no compound was checked; no magnet was checked in this functional."}, "notes": ["One atom of Cu took the place of one of I or O or Eu in a ferromagnetic supercell of 48 atoms that repeats every 11.3 Å, and the atoms were relaxed in the fixed cell. Each of three unlike sites was calculated.", "The values leave out spin–orbit coupling.", "The remaining notes are on the crystal's structure and ground state.", "r²SCAN can make the volume of a compound of divalent Eu 5% too small. It also binds trivalent Eu too weakly, by about 0.6 eV for each Eu atom beyond its usual error, in our test against measurement."], "caution": "Some of these results are doubtful; see the notes after them.", "values": {"heat_of_solution_from_its_element_eV": null, "heat_of_solution_at_saturation_eV": null, "change_of_volume_Å3_per_solute_atom": null}, "structure": {"origin_choice": 2, "cell": {"a": 3.98, "c": 9.267}, "sites": [["Eu", "2c", 0.25, 0.25, 0.1236], ["O", "2a", 0.75, 0.25, 0], ["I", "2c", 0.25, 0.25, 0.6694]], "relaxed_in": "r²SCAN+rVV10", "starting_structure": "a measured one from the Crystallography Open Database"}, "ground_state": {"method": "r²SCAN+rVV10", "program": "dft", "energy_above_hull_meV_per_atom": 0, "magnetic_order": "ferromagnetic"}, "notes_on_the_results": {"notes": ["With the Cu on O, a check fails. It seems to shift the Fermi level of so small a supercell, which can make its energy far too high. So the numbers below are only as calculated, and none counts as a value.", "Its heat of solution on I is −0.12 eV, counted from fcc Cu (space group Fm-3m), so dissolving it gives off heat. By these energies the host can't form from its gas at 1000 K and 1 bar, so that is in the growth that needs the least of it, with a chemical potential, counted from the element at 0 K, of −0.50 eV for I, in equilibrium with solid Eu₂O₂I from our own calculations. The heat would be −0.08 eV on O and 1.64 eV on Eu. So those differences needn't be site preferences. The Cu prefers the site of I to that of O by 0.76 eV where the host is grown poorest in I or Eu, and the site of I to that of O by 0.04 eV where it is poorest in O. None of the compounds of Cu that were calculated would form first in that growth, so the heat at saturation is the same. With little or no cost even then, it may dissolve far beyond the dilute limit, or form a compound that isn't listed.", "With the Cu on I, relaxing moves the nearest atoms: 4 Eu by up to 0.12 Å outwards; 4 O by 0.01 Å outwards on average; 4 I by between 3.60 Å inwards and 0.03 Å outwards. The Cu ends 2.30 Å off the site, and as nearest neighbours has 4 I at 2.51 to 2.71 Å. By the cell's stress and the host's bulk modulus, each atom of Cu would swell the crystal by 14.1 Å³, or 58% of a mean atom's volume. For the fixed cell's strain, 0.02 eV has been taken off its energy there. One I lies 8.0 Å away, about as far as the supercell reaches, yet its bond to one Eu, which is 6.6 Å from the defect, goes from 3.41 to 3.55 Å. So the distortion may be that of the defect and its copies together, and a lone one's may differ. The Cu has next to no moment. It changes the crystal's net moment by +1.90 μB.", "On Eu the Cu would change the volume by −8.1 Å³, ends 1.08 Å off the site, has next to no moment, and has 4 O at 1.86 Å.", "No site between the atoms was calculated. Each cell was relaxed again after the Cu had been pushed 0.3 Å off its place, so that no symmetry could hold it. That lowered the cell's energy by 1.50 eV for the lone Cu on I and 1.95 eV for the lone Cu on O, and the results above are for those forms. A lower form may still have been missed. Zero-point motion and the entropy of vibrations are left out.", "The remaining notes are on the crystal's structure and ground state.", "Its Eu has a moment of about 6 μB, which marks it as trivalent, or nearly so. The real trivalent ion has no moment in its ground state, since its orbital moment, which is left out here, cancels its spin. r²SCAN+rVV10 also puts its one empty majority-spin 4f level at or just above the Fermi level, which closes any real gap or makes it far too narrow.", "r²SCAN puts europium's filled 4f states too high, which often closes a gap, and then makes its magnetic order unreliable. In that functional the crystal's electrons nearly fill whole bands, so the real one may well be a semiconductor.", "Spin–orbit coupling takes the ground state's density of states at the Fermi level from 0.68 to 0.99 per eV per atom. So large a change may come from a sharp peak, and is then unreliable.", "r²SCAN+rVV10 can choose the wrong magnetic order in a metal."]}, "run_times": {"this_property": ["Choice of a supercell: 2 s on 16 vCPUs (AMD EPYC).", "r²SCAN+rVV10 single point, 16 runs (spin-polarised): from 13 s (6 atoms, 1,000 k-points) to 5.3 min (48 atoms, 5×5×5 k-mesh) on 16 vCPUs (Intel Xeon), summing to 30 min.", "r²SCAN+rVV10 single point, 2 runs (48 atoms, 5×5×5 k-mesh, spin-polarised): 9.7 to 12 min each on 32 vCPUs (Intel Xeon).", "r²SCAN+rVV10 relaxation in a fixed cell, 12 runs (48 atoms, 16 k-points, spin-polarised): from 70 s (4 steps) to 10 min (14 steps) on 16 vCPUs (Intel Xeon), summing to 45 min.", "Together these used 32 vCPU-hours.", "Its runs, timed or not, include those on the perfect crystal, but not any shared ones behind its elements' energies and its competing phases."]}}